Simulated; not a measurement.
{"formula": "Ba6RhP2", "space_group": "C2/m", "property": "relaxed structure and formation energy", "method": {"name": "r²SCAN+rVV10", "program": "dft", "known_error": "On layered crystals in our tests, it missed measured formation enthalpies by 0.08 eV per atom and volumes by 1.9% on average. Its competing phases and elements may have used any of our builds. Put on one zero, their energies agreed within 0.13 meV per atom in nine of ten, but about one magnetic run in fifty ended in another state."}, "notes": ["A learned potential took the relaxation's first steps, and DFT finished it. No distortion of lower symmetry was looked for, except any that an order of spins or orbitals brings, so the crystal may be unstable against one.", "In our tests the cohesive energies of 22 transition metals missed by 0.4 eV per atom on average, and a compound carries its elements' errors in proportion.", "A label such as Ba1 counts that element's sites, in the structure's order.", "The formation energy is relative to bcc Ba, fcc Rh and black P (measured enthalpies usually start from red P or else from white P, which lies higher).", "Our list of phases has no other structure of this formula, so none was compared."], "caution": "Some of these results are doubtful; see the notes after them.", "values": {"formation_energy_eV_per_atom": -0.748, "energy_above_hull_meV_per_atom": 38, "cohesive_energy_eV_per_atom": 3.67, "band_gap_eV": 0.0, "states_at_fermi_level_per_eV_per_atom": 0.14, "unenhanced_sommerfeld_coefficient_mJ_per_K2_per_mol_of_atoms": 0.33, "density_g_per_cm3": 3.9, "volume_Å3_per_atom": 46.83, "magnetic_order": "antiferromagnetic", "kind_of_order_is_decided_in_this_method": true, "net_moment_μB_per_formula_unit": 0.0, "dimensions_of_bonding": 2, "is_polar": false, "nearest_neighbours_Å": {"Ba–Rh": 3.03, "Ba–P": 3.14}, "neighbours": {"Ba1": "1 Rh at 3.03 Å and 2 P at 3.15 Å", "Ba2": "3 P at 3.16 Å [BaP₃, with angles of 93°]", "Ba3": "2 Rh at 3.09 Å and 1 P at 3.14 Å", "Rh": "6 Ba (2 at 3.03 and 4 at 3.09 Å) [octahedron, angles 85 to 95°]", "P": "6 Ba (1 at 3.14, 2 at 3.15 and 3 at 3.16 Å) [PBa₆ octahedron, angles 83 to 95°]"}, "lowest_mixture_of_other_formulas": [{"formula": "Ba5P3", "space_group": "P6_3/mcm", "share_of_atoms": 0.566, "formation_energy_eV_per_atom": -1.191, "structure_is_by_analogy": true}, {"formula": "Ba3Rh", "space_group": "C2/m", "share_of_atoms": 0.404, "formation_energy_eV_per_atom": -0.191, "structure_is_by_analogy": true}, {"formula": "BaRhP", "space_group": "P2_13", "share_of_atoms": 0.03, "formation_energy_eV_per_atom": -1.136, "structure_is_by_analogy": true}], "energy_above_that_mixture_meV_per_atom": 38}, "structure": {"cell": {"a": 20.316, "b": 4.578, "c": 9.365, "beta": 104.61}, "sites": [["Ba", "4i", 0.154, 0, 0.0988], ["Ba", "4i", 0.1731, 0, 0.571], ["Ba", "4i", 0.4931, 0, 0.7745], ["Rh", "2a", 0, 0, 0], ["P", "4i", 0.3338, 0, 0.6642]], "relaxed_in": "r²SCAN+rVV10", "before_relaxation": {"source": "a calculated one from the Alexandria database", "space_group": "C2/m", "cell": {"a": 20.726, "b": 4.646, "c": 9.534, "beta": 105.46}, "sites": [["Ba", "4i", 0.1534, 0, 0.1043], ["Ba", "4i", 0.1741, 0, 0.5686], ["Ba", "4i", 0.4916, 0, 0.7723], ["Rh", "2a", 0, 0, 0], ["P", "4i", 0.3327, 0, 0.6608]]}}, "notes_on_the_results": {"notes": ["The hull is built from a list of measured and predicted phases of these elements, in the same method. Most of those were relaxed by a learned potential and then loosely by DFT, which in a few left the potential's cell as it was. Unlike the crystal, the competing phases and elements weren't searched for opposed orders of spins that no one atom holds, which could lower some of them.", "The states at the Fermi level are averaged over about 0.1 eV. Its bands overlap so little that this average may be what gives it most of them, so they and the Sommerfeld coefficient are only rough.", "Through its 2 P, Ba1 shares an edge with 1 Ba, and corners with 8 Ba (Ba–P–Ba 83 to 178°). Through its 3 P, Ba2 shares edges with 3 Ba, and corners with 9 Ba (Ba–P–Ba 93 to 178°). Through its 1 P, Ba3 shares corners with 5 Ba (Ba–P–Ba 83 to 177°). That count leaves out Rh.", "The strongest bonds, judged by their lengths, form layers, and the shortest contact between those is Ba–Ba at 5.05 Å.", "The relaxed crystal is itself among the listed phases, one from Alexandria.", "Each spin is spread over several atoms or lies between them. The spin density's absolute value adds up to 1.94 μB per formula unit, and the moments within atomic spheres, without their signs, to 0.05. The state that counts as parallel spins has a net moment of 1.93 μB per formula unit. DFT often gives a metal weak moments that the real one lacks, so this one's may not be real.", "In its magnetic order, a distortion strains the crystal by up to 0.5% and shifts atoms by up to 0.02 Å, which is averaged out in the structure that is given.", "It has no gap, as the valence and conduction bands overlap, by at least 0.06 eV.", "Its bands, in r²SCAN+rVV10, touch or overlap only slightly, and that functional can close a real gap."]}, "run_times": {"relaxation_and_ground_state": ["The learned potential PET-MAD, first guess at the structure, which DFT may not use (9 atoms): 10 s on 4 vCPUs (AMD EPYC).", "r²SCAN+rVV10 single point, 2 runs (9 atoms): 15 s (96 k-points, light settings) and 27 s (25 k-points, spin-polarised) on 4 vCPUs (AMD EPYC).", "r²SCAN+rVV10 single point, 8 runs (spin-polarised, light settings): from 10 s (9 atoms, 96 k-points) to 33 s (18 atoms, 48 k-points) on 16 vCPUs (AMD EPYC), summing to 2.6 min.", "r²SCAN+rVV10 relaxation, 4 runs (9 atoms): from 15 s (240 k-points, 2 steps) to 32 s (240 k-points, spin-polarised, 2 steps) on 16 vCPUs (AMD EPYC), summing to 97 s.", "r²SCAN+rVV10 single point, 20 runs (spin-polarised, light settings): from 18 s (9 atoms, 36 k-points) to 3.7 min (18 atoms, 24 k-points) on 4 vCPUs (Intel Xeon), summing to 26 min.", "r²SCAN+rVV10 single point, 6 runs (18 atoms, spin-polarised): from 2.0 min (120 k-points) to 8.2 min (144 k-points) on 16 vCPUs (Intel Xeon), summing to 24 min.", "r²SCAN+rVV10 relaxation (18 atoms, 144 k-points, spin-polarised, 4 steps): 5.5 min on 16 vCPUs (Intel Xeon).", "r²SCAN+rVV10 single point with band energies, 2 runs (18 atoms, 144 k-points, spin-polarised): 4.7 min (bands at 36 k-points) and 7.2 min (bands at 196 k-points) on 16 vCPUs (Intel Xeon).", "Together these used 14 vCPU-hours."]}}